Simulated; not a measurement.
{"series": "Permittivity and gap: perovskite SrTiO₃ with 4 Ca for Sr in 8 formula units, with its cations in a quasi-random order, as a (hkl) film clamped to the lattice of SrRuO₃", "what_changes": "the film's plane", "about": "These values are gathered from the members' own records, and the series may have further members that aren't given here. A pair of members is compared in the methods that have both. The methods disagree on it if two put it in opposite orders, each by more than any stated margin, and it's otherwise too close to tell if one is within that margin. Signs are counted likewise. A percentage is null where the mean size is within the margin. Agreement between methods doesn't show that they're right.", "quantities": [{"quantity": "1000 over the static permittivity normal to the film", "methods_and_checks": ["DFT in VASP at 0 K, in small ordered cells, from structures that the learned potential PET-MAD proposed. Each functional has its own relaxations. A ferroelectric cell's permittivity is that of one frozen domain. So a dopant or strain that makes it more polar can lower it here, and yet raise it at room temperature, by bringing the Curie point nearer. No such permittivity has a check against measurements. Of the checks against measurements that bear on such cells, r²SCAN+rVV10 passed 2 and missed 4, as the members' records say. It missed the check of changes with doping and alloying. A doped cell is one arrangement in one shape of cell, either of which can decide the sign of a change. Undoped SrTiO₃ is slightly ferroelectric here in r²SCAN+rVV10 and PBEsol, but not in the LDA, so a change that undoes this can raise its permittivity. The real crystal isn't polar even when cold, because of its ions' quantum motion, which is left out here."], "members": [{"member": "(001)", "note": "As the cell repeats, its added Ca atoms form an endless network of sites under 4 Å apart. Its own record lists a doubt."}, {"member": "(110)", "note": "As the cell repeats, its added Ca atoms form an endless network of sites under 4 Å apart. Its own record lists a doubt."}, {"member": "(111)", "note": "As the cell repeats, its added Ca atoms form an endless network of sites under 4 Å apart. Its own record lists a doubt."}]}, {"quantity": "1000 over the mean static permittivity", "methods_and_checks": ["DFT in VASP at 0 K, in small ordered cells, from structures that the learned potential PET-MAD proposed. Each functional has its own relaxations. A ferroelectric cell's permittivity is that of one frozen domain. So a dopant or strain that makes it more polar can lower it here, and yet raise it at room temperature, by bringing the Curie point nearer. No such permittivity has a check against measurements. Of the checks against measurements that bear on such cells, r²SCAN+rVV10 passed 2 and missed 4, as the members' records say. It missed the check of changes with doping and alloying. A doped cell is one arrangement in one shape of cell, either of which can decide the sign of a change. Undoped SrTiO₃ is slightly ferroelectric here in r²SCAN+rVV10 and PBEsol, but not in the LDA, so a change that undoes this can raise its permittivity. The real crystal isn't polar even when cold, because of its ions' quantum motion, which is left out here."], "members": [{"member": "(001)", "note": "As the cell repeats, its added Ca atoms form an endless network of sites under 4 Å apart. Its own record lists a doubt."}, {"member": "(110)", "note": "As the cell repeats, its added Ca atoms form an endless network of sites under 4 Å apart. Its own record lists a doubt."}, {"member": "(111)", "note": "As the cell repeats, its added Ca atoms form an endless network of sites under 4 Å apart. Its own record lists a doubt."}]}, {"quantity": "the permittivity between fields of ±1 MV/cm normal to the film", "methods_and_checks": ["DFT in VASP at 0 K, in small ordered cells, from structures that the learned potential PET-MAD proposed. Each functional has its own relaxations. Of the checks against measurements that bear on such cells, r²SCAN+rVV10 passed none and missed 1, as the members' records say. A doped cell is one arrangement in one shape of cell, either of which can decide the sign of a change."], "members": [{"member": "(001)", "note": "As the cell repeats, its added Ca atoms form an endless network of sites under 4 Å apart. Its own record lists a doubt."}, {"member": "(110)", "note": "As the cell repeats, its added Ca atoms form an endless network of sites under 4 Å apart. The field switches it in the LDA. Its own record lists a doubt."}, {"member": "(111)", "note": "As the cell repeats, its added Ca atoms form an endless network of sites under 4 Å apart. The field switches it in every functional. Its own record lists a doubt."}]}, {"quantity": "the gap, in eV", "methods_and_checks": ["DFT in VASP at 0 K, in small ordered cells, from structures that the learned potential PET-MAD proposed. Each functional has its own relaxations, but for the hybrids and any G₀W₀, which are on the r²SCAN+rVV10 structures. Of the checks against measurements that bear on such cells, HSE06 passed 1 and missed none, as the members' records say. A doped cell is one arrangement in one shape of cell, either of which can decide the sign of a change."], "members": [{"member": "(001)", "note": "As the cell repeats, its added Ca atoms form an endless network of sites under 4 Å apart. Its own record lists a doubt.", "r²SCAN+rVV10": 2.53, "PBEsol": 2.19, "LDA": 2.11, "HSE06": 3.68, "dielectric-dependent hybrid": 3.7}, {"member": "(110)", "note": "As the cell repeats, its added Ca atoms form an endless network of sites under 4 Å apart. Its own record lists a doubt.", "r²SCAN+rVV10": 2.46, "PBEsol": 2.09, "LDA": 2.08, "HSE06": 3.61, "dielectric-dependent hybrid": 3.61}, {"member": "(111)", "note": "As the cell repeats, its added Ca atoms form an endless network of sites under 4 Å apart. Its own record lists a doubt.", "r²SCAN+rVV10": 2.44, "PBEsol": 2.1, "LDA": 2.07, "HSE06": 3.59, "dielectric-dependent hybrid": 3.6}], "agreement": {"margin": 0.02, "all methods": {"on_each_member's_sign": {"agree": 3, "disagree": 0}, "on_each_pair's_order": {"agree": 2, "disagree": 0, "too_close_to_tell": 1}}, "PBEsol against r²SCAN+rVV10": {"on_each_member's_sign": {"agree": 3, "disagree": 0}, "on_each_pair's_order": {"agree": 2, "disagree": 0, "too_close_to_tell": 1}, "mean_difference": -0.35, "mean_absolute_difference_as_percent_of_the_mean_size": 14.1, "mean_absolute_difference_in_changes_between_members_as_percent_of_their_mean_size": 33.3}, "LDA against r²SCAN+rVV10": {"on_each_member's_sign": {"agree": 3, "disagree": 0}, "on_each_pair's_order": {"agree": 2, "disagree": 0, "too_close_to_tell": 1}, "mean_difference": -0.39, "mean_absolute_difference_as_percent_of_the_mean_size": 15.7, "mean_absolute_difference_in_changes_between_members_as_percent_of_their_mean_size": 55.6}, "HSE06 against r²SCAN+rVV10": {"on_each_member's_sign": {"agree": 3, "disagree": 0}, "on_each_pair's_order": {"agree": 2, "disagree": 0, "too_close_to_tell": 1}, "mean_difference": 1.15, "mean_absolute_difference_as_percent_of_the_mean_size": 46.4, "mean_absolute_difference_in_changes_between_members_as_percent_of_their_mean_size": 0.0}, "dielectric-dependent hybrid against r²SCAN+rVV10": {"on_each_member's_sign": {"agree": 3, "disagree": 0}, "on_each_pair's_order": {"agree": 2, "disagree": 0, "too_close_to_tell": 1}, "mean_difference": 1.16, "mean_absolute_difference_as_percent_of_the_mean_size": 46.8, "mean_absolute_difference_in_changes_between_members_as_percent_of_their_mean_size": 22.2}}}]}